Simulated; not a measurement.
{"defect": "interstitial O", "place": "0.4 Å into the Si from interface 1, the upper (110) face of Si under SiO₂", "stack": "HfO₂/SiO₂ on Si(110)", "series": ["interstitial O in a stack of HfO₂/SiO₂ on Si(110), by its depth at interface 1, the upper (110) face of Si under SiO₂"], "model": "The clean cell has 290 atoms and is 10.9 × 11.5 Å in the plane. It repeats 15 Å of Si, 5 Å of amorphous SiO₂, 10 Å of amorphous HfO₂ and 5 Å of amorphous SiO₂, with no vacuum. The cell is a periodic stack of 15 Å of Si(110), at its own r²SCAN lattice in the plane, and 10 Å of amorphous HfO₂, of about 8.9 g/cm³, with 5 Å of amorphous SiO₂ between them on each side. The channel's two faces have 20 Si–O and 4 Si–H bonds. The film has just enough oxygen to close every shell. The learned potentials NEP89 and PET-MAD melted the film and cooled it over about 160 ps, with restraints that kept the faces' chosen bonds, the layers and a small dipole, and kept it from crystallising. It was chosen from several such quenches for a clean gap and a weak field in the channel, in r²SCAN. r²SCAN made and undid 24 defects in it, to let it settle, and relaxed its atoms and its period. A real interface has many local structures, and this is only one model.", "method": "Plane-wave PAW DFT in our DFT code, with waves that fade out about a cutoff of 510 eV and end at 561, the one k-point (¼, ¼, ¼) and 0.01 eV of Gaussian smearing. The meta-GGA r²SCAN and the screened hybrid HSE06 each relaxed all the atoms, at a fixed lattice. The learned potential PET-MAD, which knows no charge, relaxed 98 starts near this site and proposed 17 forms. Rough neutral single points, and then the relaxed states' orbitals, suggested which charges could be stable with the Fermi level between about -1.6 and 2.7 eV on HSE06's scale below. No charge past ±4 was tried, nor past ±2 in a cell that differs from the clean one only by an O atom or an added H. r²SCAN relaxed the likeliest forms, and some that were built by rule, with the charge +1, 0, −1 or −2. In each charge that it held, it also relaxed any new form among the lowest two that another learned potential found from those forms and 32 or more distortions. That search had two rounds, whose starts and forms are counted together, repeats included. The second had more and other distortions, and handed up to twice as many forms to r²SCAN. HSE06 relaxed the lowest of them and further starts, with the charge +1, 0, −1 or −2. Each charge's lowest state was then solved again, in every functional, with a free spin and a search for lower electronic states. A charge counts only if it stays at the defect. Its periodic images are removed by this study's own solution of Komsa and Pasquarello's model, with a Gaussian charge and a fitted dipole between layers of calculated permittivity, lined up at the far atoms. As a check, HSE06 relaxed each state again in a cell of twice the area, without that search. A layer's band edges are calculated apart, in the same functional on a k-mesh, and lined up by the potential at its inner atoms. They are the bulk material's, and lack a thin layer's confinement, though a monolayer's are those of the lone sheet. A crystal's have r²SCAN's shift from spin–orbit coupling, which nothing else has, and a glass's lie in the tails of its bands. No energy has vibrations or temperature.", "known_errors": "Against 10 measured levels of dangling bonds at Si and SiC under SiO₂, HSE06 was 0.58 eV off on average (28% of the gap). That failed our check, as it did no better between like cases than predicting no change. On Si its +1/0 levels were on average 0.31 eV too low (28%), and its 0/−1 levels 0.13 eV too high (12%). On SiC those of a C adatom over a second-layer C, which may not be the measured centre, were 2.01 eV too high (62%). Against 46 measured levels of main-group defects in bulk crystals, placed in the middle of such stacks' channels, HSE06 gave a value for 43, and was 0.13 eV off on average (7% of the gap). That missed our marks, but beat predicting no change between like cases. Against 24 measured levels of transition metals placed likewise, HSE06 was 0.18 eV off on average (13% of the gap). That passed our check. Against 9 measured levels in insulators, which are less surely assigned, HSE06 gave a value for 7, and was 0.54 eV off on average (8% of the insulator's calculated gap), mostly too low. That missed our marks, but beat predicting no change between like cases. Against 36 measured valence offsets at insulators, HSE06 was 0.73 eV off on average (36% of their size), mostly too low. That missed our marks, but beat predicting no change between like cases. HSE06's isotropic hyperfine couplings were a median of 22% from 9 measured ones. That missed our marks, but beat predicting no change between like cases. This stack's HSE06 barrier for holes from Si into amorphous SiO₂, as a mean over its interfaces, is 0.91 eV (20%) under the median of 4 laboratories' measurements. This stack's HSE06 barrier for holes from amorphous HfO₂ into amorphous SiO₂, as a mean over its interfaces, is 0.26 eV (25%) under the median of 2 laboratories' measurements. This stack's HSE06 barrier for electrons from the valence edge of Si into amorphous SiO₂, as a mean over its interfaces, is 0.33 eV (8%) under the median of 2 laboratories' measurements. A 4×4 k-mesh moved r²SCAN's formation energies of seven defects by up to 0.03 eV (about 1%) in a stack on Si that is 12 Å wide, and a Si vacancy's by 0.18 eV (about 5%) in one of 11 Å. The search for forms had one round unless the method says two, and it can miss a lower one, above all in a glass. After one round, a harder search put some charge over 0.1 eV lower in r²SCAN in 18 of 70 random defects, by 0.55 eV on average (19% of those formation energies) and up to 1.3. After two, a third round did so in 8 of 50 others, by 0.47 eV on average (23% of those formation energies) and up to 1.0. A state with fewer than two unpaired electrons had our DFT code's light search for lower electronic states, and its standard one lowered none of 180 such states. In 139 defects, VASP's r²SCAN levels on the same structures differed by 0.02 eV on average (0.8% of the first layer's HSE06 gap).", "notes": ["In charge −2 it lies 2.2 Å into the amorphous SiO₂ from interface 1, the upper (110) face of Si under SiO₂.", "At a level outside the gap of Si, one of the two charges would in time give its carrier to those bands. It stays at the defect here, since this thin cell's gap is wider or its own atoms hold it."], "conventions": "Edges, levels and orbitals count from each functional's own valence edge of Si, where that layer comes nearest to the defect. A formation energy has the Fermi level there, and exchanges atoms with O₂ molecules. Atoms keep their numbers in the clean stack. The near atoms' places count from the defect's centre, with z across the layers. Each is at its periodic image nearest that, so a bond may cross the cell's edge. An IAO charge is an atom's charge in our DFT code's intrinsic atomic orbitals. A distortion includes any shift of whole layers against each other, which so small a cell can exaggerate.", "band_edges_eV": {"HSE06": {"Si": {"valence": 0.0, "conduction": 1.13}, "amorphous SiO₂": {"valence": -3.54, "conduction": 3.93}, "amorphous HfO₂": {"valence": -2.85, "conduction": 2.7}}, "HISS": {"Si": {"valence": 0.0, "conduction": 1.41}, "amorphous SiO₂": {"valence": -4.04, "conduction": 4.5}, "amorphous HfO₂": {"valence": -3.23, "conduction": 3.12}}, "TASK": {"Si": {"valence": 0.0, "conduction": 1.0}, "amorphous SiO₂": {"valence": -3.36, "conduction": 5.13}, "amorphous HfO₂": {"valence": -2.6, "conduction": 2.72}}, "r²SCAN": {"Si": {"valence": 0.0, "conduction": 0.76}, "amorphous SiO₂": {"valence": -2.96, "conduction": 3.4}, "amorphous HfO₂": {"valence": -2.37, "conduction": 2.08}}, "G₀W₀ from HSE06, in the bulk crystal, on HSE06's scale, with no like correction to the defect's levels": {"known_error": "G₀W₀'s edges aren't shown to be better than the hybrids'. It has no vertex terms or vibrations, its gap of Si is 1.41 eV, or 26% over the 1.12 measured at room temperature, and a start from r²SCAN made seven crystals' gaps 6 to 15% narrower.", "Si": {"valence": -0.55, "conduction": 0.86}}}, "lowest held charges as the Fermi level rises through the gap of Si": {"HSE06": ["0"], "HISS": ["0"], "TASK": ["0"], "r²SCAN": ["0"]}, "charge_transition_levels": [{"charges": "0/−2", "eV": {"HSE06": 1.91, "HISS": 2.26, "TASK": 1.8, "r²SCAN": 1.58}, "against Si": {"over the conduction edge": ["HSE06", "HISS", "TASK", "r²SCAN"]}, "in_HSE06": {"both_charges_can_be_the_lowest": true, "note": "The two charges differ in their bonds, so the distortion and any relaxation energy include that rebonding, which may have a barrier.", "from the edges of Si, eV": {"over_valence": 1.91, "under_conduction": -0.78}, "from the edges of amorphous SiO₂, eV": {"over_valence": 5.44, "under_conduction": 2.03}, "from the edges of amorphous HfO₂, eV": {"over_valence": 4.76, "under_conduction": 0.79}, "eV in a cell of twice the area": 1.94}}], "charge_states": [{"charge": "0", "formation_energy_eV": {"HSE06": -3.66, "HISS": -4.0, "r²SCAN": -3.83}, "in_HSE06": {"net_spin_moment_mu_B": 0, "atoms": [{"atom": "O291", "bonds_angstrom": {"Si95": 1.608, "Si88": 1.616}, "bond_angles_degrees": [153.2], "iao_charge": -0.91}, {"atom": "Si88", "bonds_angstrom": {"O291": 1.616, "O100": 1.657, "Si73": 2.297, "Si93": 2.321}, "bond_angles_degrees": [90.9, 97.7, 108.9, 114.5, 118.5, 126.4], "iao_charge": 0.98, "iao_charge_in_the_clean_stack": 0.45}, {"atom": "Si95", "bonds_angstrom": {"O291": 1.608, "O107": 1.633, "Si90": 2.287, "Si84": 2.376}, "bond_angles_degrees": [96.0, 103.8, 106.0, 112.7, 118.0, 120.2], "iao_charge": 1.01, "iao_charge_in_the_clean_stack": 0.49}], "new_bonds_angstrom": {"Si88–O291": 1.62, "Si95–O291": 1.61}, "broken_bonds_angstrom": {"Si88–Si95": 3.14}, "largest_move_of_a_host_atom_angstrom": {"within 5 Å": 0.41, "beyond": 0.1}, "included_correction_for_periodic_images_eV": 0.0, "near_atoms_angstrom": {"O291": [0.0, 0.0, 0.0], "Si95": [-0.67, -1.44, -0.26], "Si88": [0.97, 1.23, -0.39], "O107": [-1.35, -1.89, 1.15], "O100": [2.28, 1.23, 0.62], "O209": [1.46, -0.7, 2.15], "Si93": [-0.74, 2.75, 0.02], "O105": [-1.67, 2.21, 1.3], "Si84": [-2.02, -1.09, -2.18], "Si175": [2.22, 0.72, 2.15], "Si90": [0.87, -3.13, -0.32], "Si73": [2.1, 0.97, -2.37], "O152": [-3.01, -0.09, 1.92], "Si277": [-2.29, 1.27, 2.5], "O102": [1.77, -3.1, 1.08], "O189": [1.39, 1.79, 2.97], "Si264": [-2.79, -1.7, 1.85]}}, "change of HSE06's formation energy in a cell of twice the area, eV": -0.06, "higher_forms_without_the_electronic_search": {"r²SCAN": [{"eV_higher": 0.21, "net_spin_moment_mu_B": 0, "new_bonds_angstrom": {"Si88–O291": 1.62, "Si93–O291": 1.62}, "broken_bonds_angstrom": {"Si88–Si93": 3.08}}]}}, {"charge": "−2", "formation_energy_eV": {"HSE06": 0.15, "HISS": 0.51, "r²SCAN": -0.67}, "in_HSE06": {"net_spin_moment_mu_B": 0, "atoms": [{"atom": "O291", "bonds_angstrom": {"Si175": 1.64, "Si228": 1.674}, "bond_angles_degrees": [101.9], "iao_charge": -0.94}], "new_bonds_angstrom": {"Si175–O291": 1.64, "O177–Hf227": 2.38, "O189–Hf278": 2.14, "Si228–O291": 1.67}, "largest_move_of_a_host_atom_angstrom": {"within 5 Å": 1.57, "beyond": 0.64}, "localised_orbitals": [{"eV": -2.45, "spin": "both", "filling": 1.0, "share_on_the_near_atoms": 0.46, "largest_shares": {"O291": 0.22, "O189": 0.08, "O281": 0.04, "O164": 0.04}}], "included_correction_for_periodic_images_eV": 0.09, "near_atoms_angstrom": {"Si88": [0.78, 0.86, -0.3], "Si95": [-0.52, -1.14, -0.24], "O107": [-1.3, -1.53, 1.16], "O100": [2.08, 1.02, 0.67], "O209": [1.29, -0.67, 2.11], "Si93": [-0.79, 2.58, 0.02], "Si84": [-1.96, -1.02, -2.16], "O105": [-1.79, 2.19, 1.28], "Si73": [1.99, 0.89, -2.29], "Si90": [0.77, -3.06, -0.33], "Si175": [2.05, 0.83, 2.38], "O102": [1.66, -3.08, 1.07], "Si264": [-2.75, -1.6, 1.87], "Si277": [-2.38, 1.3, 2.55], "O152": [-3.16, -0.03, 2.01], "O291": [1.92, 2.44, 2.62], "O189": [1.34, 0.8, 4.09], "Si228": [1.49, 2.51, 4.24]}}, "change of HSE06's formation energy in a cell of twice the area, eV": 0.01, "higher_forms_without_the_electronic_search": {"HSE06": [{"eV_higher": 0.1, "net_spin_moment_mu_B": 0, "new_bonds_angstrom": {"Si88–O291": 1.69, "Si89–O100": 1.69, "Si175–O291": 1.6, "O189–Hf278": 2.06}, "broken_bonds_angstrom": {"Si88–O100": 3.13, "Si175–O189": 2.92}}], "r²SCAN": [{"eV_higher": 0.1, "net_spin_moment_mu_B": 0, "new_bonds_angstrom": {"Si88–O291": 1.69, "Si89–O100": 1.69, "Si175–O291": 1.6, "O189–Hf278": 2.07}, "broken_bonds_angstrom": {"Si88–O100": 3.13, "Si175–O189": 2.89}}, {"eV_higher": 1.65, "net_spin_moment_mu_B": 0, "new_bonds_angstrom": {"Si88–O291": 1.68, "Si175–O291": 1.69, "O189–Hf278": 2.43}, "broken_bonds_angstrom": {"Si88–Si93": 4.08}}]}}], "to_add_to_HSE06's_formation_energies_eV": {"with O from amorphous SiO₂ that is in equilibrium with the element Si": 4.29, "with O from amorphous HfO₂ that is in equilibrium with the element Hf": 5.2}, "charges_tried_and_not_held": {"HSE06": {"+1": "a hole lay in the stack's own filled states, wholly or in part", "−1": "a hole lay in the stack's own filled states, wholly or in part"}, "r²SCAN": {"+1": "a hole lay in the stack's own filled states, wholly or in part", "−1": "an electron lay in the stack's own empty states, wholly or in part"}}, "agreement_of_the_functionals": {"formation_energies_of_one_sign": "1 of 2"}, "run_times": ["r²SCAN relaxation in our DFT code, 5 runs (290 to 291 atoms): 198 to 2,587 s each on 16 vCPUs (AMD EPYC, Intel Xeon).", "search of the defect's forms with the learned potential PET-MAD, 2 runs (291 atoms): 521 to 637 s each on 16 vCPUs (Intel Xeon).", "r²SCAN single point with a search for lower states in our DFT code (290 atoms): 184 s on 32 vCPUs (AMD EPYC).", "r²SCAN rough single points on the proposed forms in our DFT code, 4 runs (291 atoms): 73 to 415 s each on 16 vCPUs (AMD EPYC 9755, Intel Xeon).", "r²SCAN relaxation in our DFT code, 17 runs (290 to 291 atoms): 17 to 39 s each on one H100.", "relaxations with a learned potential, and not DFT, 4 runs (291 atoms): 5 to 17 s each on one shared H100.", "r²SCAN single point with a search for lower states in our DFT code, 4 runs (291 atoms): 20 s each on one H100.", "HSE06 relaxation in our DFT code (290 atoms): 464 s on 32 vCPUs (AMD EPYC).", "HSE06 single point with a search for lower states in our DFT code (290 atoms): 86 s on one H200.", "HSE06 relaxation in our DFT code, 8 runs (291 to 581 atoms): 23 to 87 s each on one H100.", "HSE06 single point with a search for lower states in our DFT code, 2 runs (291 atoms): 71 s each on one H100.", "HISS single point with a search for lower states in our DFT code, 2 runs (291 atoms): 91 to 101 s each on one H100.", "HISS single point with a search for lower states in our DFT code (290 atoms): 100 s on one H200.", "TASK single point with a search for lower states in our DFT code, 2 runs (291 atoms): 20 to 21 s each on one H100.", "TASK single point with a search for lower states in our DFT code (290 atoms): 185 s on 32 vCPUs (AMD EPYC)."]}